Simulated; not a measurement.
{"material": "amorphous SiO₂/largely crystalline HfO₂ with an oxide layer of 75% W and 25% Nb", "family": "dipole layers between amorphous silica and largely crystalline hafnia", "design": {"dopant": "W", "codopant": "Nb", "share": 25}, "added_cations_1e14_per_cm2": {"Nb": 1.81, "W": 5.44}, "method": "Learned potentials made this structure. NEP89 quenched the two films, and PET-MAD relaxed them, and then, with every mass set to 25 u, melted the middle of the stack at 5000 K, held it at 3200 K for 4.5 ps, cooled it to 1400 K in 9 ps and then to 100 K, and relaxed it. r²SCAN at 500 eV (PAW, Γ point, dipole correction) then relaxed it for up to 12 steps, towards 0.12 eV/Å. Atoms tagged 0 stayed where the potentials put them, and those tagged 2 moved as one body. The undoped stacks' and crystalline oxides' values were calculated beforehand in the DFT code, with the same PAW files. A threshold shift is the vacuum step of a blank, which is the same stack with a layer of HfO₂, less this stack's.", "check_against_measurements": "This method missed its check: for six elements, differences between mean shifts were 0.32 V off, where 0.25 was allowed and predicting no change gives 0.44. That supports a large change's direction, and not its size. The other quantities are unchecked. No measured shift was compared for Nb. No measured shift was compared for W.", "limits": "There is no silicon channel, gate metal or fixed charge, and the layer was put at the interface by hand. The potentials have no explicit long-range electrostatics. PET-MAD's energies favour large dipoles more than r²SCAN's do, so it probably exaggerates differences between layers. The slab's free faces can set its gap. The melt's height is fixed by an assumed volume for each oxide, which the added thickness mostly repeats.", "note": "This is one small glass. Its step scatters from glass to glass by 0.6 to 1.2 V, depending on the layer, so only the mean of many is a prediction. A state's shares are as the DFT code divides it among the atoms, and another division would give other shares.", "zero_of_the_shifts": "The blank only adds HfO₂ to HfO₂, which should shift nothing, yet its vacuum step lies 0.26 ± 0.05 V from that of the stack with no layer, for an unknown cause. So the zero of these shifts is unsure by about that much, and those from the blank were mostly more negative than the measured ones. This layer's mean shift is negative from the blank and positive from the stack with no layer, so the calculation doesn't show which way it moves a threshold.", "threshold_shift_of_all_cells_V": {"mean": -0.154, "standard_error": 0.077, "cells": 127, "mean_from_the_stack_with_no_layer": 0.11}, "r2SCAN": {"vacuum_step_hafnia_less_silica_eV": -1.754, "slab_gap_eV": 2.935, "highest_filled_state_shares": {"Si": 0.0, "O": 0.94, "Hf": 0.06, "W": 0.0, "Nb": 0.0}, "lowest_empty_state_shares": {"Si": 0.0, "O": 0.38, "Hf": 0.04, "W": 0.5, "Nb": 0.08}, "threshold_shift_V": 0.21, "largest_force_left_eV_per_angstrom": 0.076, "dopants": {"Nb": {"effective_coordination_number": 4.78, "oxygen_bond_angstrom": 1.902, "share_of_its_oxygens_on_Si": 0.4, "share_of_its_oxygens_on_Hf": 0.2}, "W": {"effective_coordination_number": 4.79, "oxygen_bond_angstrom": 1.854, "share_of_its_oxygens_on_Si": 0.07, "share_of_its_oxygens_on_Hf": 0.62}}, "Si_O_Si_bridges": 45, "oxygens_on_one_Si": 6, "O_O_bonds": 0}, "structure_from_the_learned_potentials": {"cell_angstrom": [10.5, 10.5, 31.0], "elements": "Si O Si Si Si O O O O Si O O Si O O O O O Si O O Si O O Si Si O Si O Si O O O O Si O O Si O Si O O O Si Si O Si Si Si O Si O O O Si O O O O O O O O Si O O O O O Si O O Hf O Hf O O O O O O Hf O O O Hf Hf O Hf O O Hf Hf Hf O O Hf O Hf O O Hf Hf Hf O Hf O O O Hf O O Hf Hf Hf O O O O O O Hf O O Hf O O O O O O O O O O Hf O O Hf Hf O O O O O O O O O O O W O O O O W O O Nb O W W O O O O O Nb W O W O O O", "tags": "0000100111000100000111001101100111011011100001101100001110011011110010002212121222122121222221112111211221222211221221211221112222211111121111111111111111111111111111111111111", "positions_angstrom": [[8.664, 9.329, 6.478], [10.185, 8.838, 6.417], [7.684, 6.596, 6.331], [7.259, 2.282, 8.757], [7.627, 9.022, 11.934], [2.057, 10.131, 6.399], [5.978, 1.662, 7.963], [2.624, 5.487, 11.707], [4.271, 7.515, 12.206], [2.778, 2.349, 9.34], [9.453, 3.037, 5.484], [3.985, 9.291, 7.874], [4.941, 5.082, 6.504], [10.18, 10.233, 9.963], [10.035, 4.465, 7.733], [1.264, 8.725, 8.462], [8.048, 9.364, 7.998], [1.68, 3.224, 8.53], [7.469, 8.053, 8.797], [3.709, 10.039, 12.87], [3.566, 7.288, 9.74], [2.387, 10.341, 13.721], [6.226, 5.941, 5.988], [8.746, 0.332, 5.867], [5.221, 4.375, 9.45], [3.837, 6.402, 11.09], [8.416, 2.32, 7.641], [9.19, 0.768, 10.789], [4.109, 3.208, 9.607], [5.539, 1.998, 6.417], [4.389, 0.881, 6.147], [0.119, 5.11, 12.893], [9.667, 7.581, 9.295], [7.964, 1.422, 9.944], [3.386, 0.126, 7.188], [2.201, 1.807, 10.727], [0.402, 5.181, 10.074], [2.026, 5.938, 6.351], [8.505, 10.382, 11.944], [4.678, 9.096, 12.017], [6.7, 3.684, 9.381], [6.88, 1.986, 5.494], [7.811, 8.13, 5.73], [4.512, 8.522, 9.175], [0.859, 4.606, 8.647], [10.147, 1.943, 11.4], [1.181, 1.886, 11.963], [1.22, 8.806, 6.841], [1.688, 4.814, 12.876], [5.051, 5.372, 10.721], [9.922, 4.499, 6.104], [8.8, 5.603, 5.709], [1.813, 5.718, 7.952], [5.887, 7.891, 8.656], [10.171, 6.563, 10.492], [1.716, 3.18, 12.827], [6.167, 9.355, 12.53], [4.932, 5.23, 8.107], [3.539, 5.602, 5.886], [0.725, 7.797, 10.989], [1.246, 0.455, 12.746], [0.9, 5.006, 5.588], [4.63, 9.52, 10.447], [0.258, 8.753, 9.701], [7.545, 8.417, 10.424], [8.263, 8.035, 13.049], [4.967, 3.49, 6.193], [1.839, 7.519, 6.098], [2.614, 1.067, 14.733], [8.409, 1.913, 6.07], [7.998, 6.759, 7.945], [3.024, 1.074, 8.432], [6.326, 5.227, 23.99], [7.437, 3.477, 23.7], [4.787, 10.475, 21.413], [10.159, 10.474, 23.502], [0.297, 3.918, 19.468], [7.768, 1.728, 25.514], [8.762, 6.887, 17.131], [4.959, 1.724, 25.466], [10.158, 3.47, 23.498], [3.661, 10.474, 25.089], [0.625, 6.904, 19.952], [2.189, 10.473, 23.697], [7.439, 10.479, 23.7], [1.872, 8.683, 20.107], [1.074, 1.724, 23.979], [8.763, 8.866, 21.296], [1.076, 8.724, 23.982], [2.517, 8.725, 25.512], [2.516, 1.727, 25.505], [8.914, 3.474, 25.087], [1.076, 5.223, 23.98], [9.819, 3.342, 21.378], [8.807, 1.618, 21.469], [9.392, 1.777, 17.977], [6.326, 8.728, 23.988], [5.727, 7.228, 19.642], [9.799, 6.96, 21.424], [5.707, 3.885, 20.004], [4.91, 10.477, 23.506], [4.611, 7.077, 21.377], [2.018, 5.309, 20.248], [8.913, 10.476, 25.089], [7.77, 5.225, 25.516], [2.219, 1.49, 20.05], [10.211, 1.725, 25.458], [4.96, 5.226, 25.465], [2.188, 6.974, 23.698], [6.323, 1.727, 23.989], [6.219, 5.458, 21.81], [6.09, 8.703, 21.82], [3.662, 6.973, 25.09], [3.659, 3.474, 25.089], [9.926, 0.059, 21.476], [10.156, 6.973, 23.498], [4.96, 8.724, 25.462], [3.467, 8.701, 21.584], [2.517, 5.224, 25.511], [0.827, 1.863, 21.747], [5.874, 1.719, 21.897], [8.916, 6.975, 25.09], [7.77, 8.731, 25.515], [8.621, 9.15, 18.558], [4.464, 3.242, 21.456], [5.954, 1.335, 17.332], [4.908, 6.975, 23.505], [10.212, 5.222, 25.455], [4.908, 3.474, 23.506], [2.189, 3.476, 23.694], [10.212, 8.72, 25.458], [9.792, 9.363, 16.024], [0.755, 8.643, 21.857], [4.188, 5.048, 18.063], [0.807, 5.193, 21.848], [7.225, 8.633, 19.98], [8.195, 6.738, 20.029], [7.438, 6.978, 23.705], [4.581, 6.957, 17.856], [5.368, 3.465, 17.959], [3.333, 7.24, 16.21], [6.012, 10.295, 19.739], [3.147, 7.049, 19.54], [6.635, 3.943, 16.313], [8.767, 5.14, 21.713], [8.949, 6.212, 11.45], [3.59, 5.348, 21.559], [1.609, 2.075, 18.167], [9.194, 4.375, 17.118], [2.066, 8.959, 14.539], [3.419, 1.461, 21.699], [10.366, 3.144, 17.747], [6.168, 6.605, 16.535], [3.371, 10.235, 19.668], [0.948, 8.785, 18.191], [4.323, 1.939, 19.121], [4.83, 0.245, 18.147], [0.739, 6.921, 16.48], [2.23, 5.608, 14.258], [9.271, 6.458, 13.362], [8.256, 3.555, 19.991], [7.582, 5.475, 16.508], [7.314, 5.032, 20.293], [0.199, 7.353, 14.048], [8.223, 5.626, 14.747], [3.888, 3.066, 16.456], [0.798, 10.492, 20.036], [2.716, 3.455, 20.302], [2.476, 1.997, 16.366], [1.856, 7.202, 15.166], [0.808, 3.037, 16.105], [9.851, 8.397, 17.42], [6.978, 5.11, 18.421], [5.103, 9.004, 17.677], [3.32, 0.385, 17.111]]}, "structure_after_r2SCAN": {"cell_angstrom": [10.5, 10.5, 31.0], "elements": "Si O Si Si Si O O O O Si O O Si O O O O O Si O O Si O O Si Si O Si O Si O O O O Si O O Si O Si O O O Si Si O Si Si Si O Si O O O Si O O O O O O O O Si O O O O O Si O O Hf O Hf O O O O O O Hf O O O Hf Hf O Hf O O Hf Hf Hf O O Hf O Hf O O Hf Hf Hf O Hf O O O Hf O O Hf Hf Hf O O O O O O Hf O O Hf O O O O O O O O O O Hf O O Hf Hf O O O O O O O O O O O W O O O O W O O Nb O W W O O O O O Nb W O W O O O", "tags": "0000100111000100000111001101100111011011100001101100001110011011110010002212121222122121222221112111211221222211221221211221112222211111121111111111111111111111111111111111111", "positions_angstrom": [[8.664, 9.329, 6.478], [10.185, 8.838, 6.417], [7.684, 6.596, 6.331], [7.259, 2.282, 8.757], [7.68, 9.031, 11.933], [2.057, 10.131, 6.399], [5.978, 1.662, 7.963], [2.672, 5.51, 11.714], [4.305, 7.542, 12.206], [2.779, 2.35, 9.344], [9.453, 3.037, 5.484], [3.985, 9.291, 7.874], [4.941, 5.082, 6.504], [10.201, 10.237, 9.968], [10.035, 4.465, 7.733], [1.264, 8.725, 8.462], [8.048, 9.364, 7.998], [1.68, 3.224, 8.53], [7.469, 8.053, 8.797], [3.773, 10.093, 12.842], [3.568, 7.296, 9.746], [2.525, 10.42, 13.788], [6.226, 5.941, 5.988], [8.746, 0.332, 5.867], [5.223, 4.379, 9.449], [3.875, 6.422, 11.094], [8.416, 2.32, 7.641], [9.227, 0.792, 10.793], [4.107, 3.217, 9.612], [5.539, 1.998, 6.417], [4.389, 0.881, 6.147], [0.222, 5.177, 12.947], [9.684, 7.563, 9.306], [8.004, 1.451, 9.946], [3.386, 0.126, 7.188], [2.22, 1.814, 10.746], [0.419, 5.174, 10.083], [2.026, 5.938, 6.351], [8.529, 10.407, 11.936], [4.725, 9.118, 12.008], [6.701, 3.684, 9.376], [6.88, 1.986, 5.494], [7.811, 8.13, 5.73], [4.512, 8.522, 9.175], [0.859, 4.606, 8.647], [10.197, 1.939, 11.441], [1.232, 1.916, 12.009], [1.22, 8.806, 6.841], [1.783, 4.856, 12.918], [5.085, 5.39, 10.716], [9.922, 4.499, 6.104], [8.8, 5.603, 5.709], [1.813, 5.718, 7.952], [5.887, 7.891, 8.656], [10.205, 6.563, 10.513], [1.78, 3.222, 12.851], [6.216, 9.345, 12.527], [4.932, 5.23, 8.107], [3.539, 5.602, 5.886], [0.754, 7.807, 10.994], [1.335, 0.534, 12.872], [0.9, 5.006, 5.588], [4.656, 9.527, 10.437], [0.265, 8.749, 9.704], [7.576, 8.407, 10.43], [8.367, 8.098, 13.072], [4.967, 3.49, 6.193], [1.839, 7.519, 6.098], [2.836, 1.135, 14.798], [8.409, 1.913, 6.07], [7.998, 6.759, 7.945], [3.024, 1.074, 8.432], [6.7, 5.3, 24.092], [7.812, 3.55, 23.801], [5.138, 10.548, 21.507], [10.533, 10.548, 23.604], [0.677, 4.0, 19.562], [8.142, 1.801, 25.615], [9.03, 7.016, 17.282], [5.333, 1.798, 25.567], [10.532, 3.543, 23.6], [4.036, 10.547, 25.19], [0.964, 6.978, 20.071], [2.563, 10.547, 23.798], [7.813, 10.552, 23.802], [2.215, 8.766, 20.199], [1.448, 1.797, 24.081], [9.115, 8.948, 21.422], [1.45, 8.797, 24.083], [2.891, 8.798, 25.613], [2.891, 1.8, 25.607], [9.288, 3.548, 25.188], [1.45, 5.296, 24.082], [10.197, 3.423, 21.49], [9.181, 1.706, 21.614], [9.736, 1.89, 18.047], [6.701, 8.802, 24.09], [6.051, 7.33, 19.71], [10.149, 7.044, 21.54], [6.093, 3.914, 20.102], [5.284, 10.55, 23.608], [4.976, 7.155, 21.466], [2.383, 5.377, 20.352], [9.287, 10.55, 25.19], [8.144, 5.299, 25.618], [2.57, 1.578, 20.128], [10.585, 1.798, 25.56], [5.334, 5.299, 25.566], [2.562, 7.047, 23.8], [6.697, 1.801, 24.091], [6.577, 5.518, 21.903], [6.453, 8.769, 21.921], [4.036, 7.047, 25.192], [4.034, 3.547, 25.191], [10.282, 0.134, 21.579], [10.53, 7.046, 23.6], [5.334, 8.797, 25.563], [3.826, 8.77, 21.672], [2.891, 5.297, 25.612], [1.2, 1.944, 21.838], [6.234, 1.785, 21.991], [9.29, 7.048, 25.191], [8.144, 8.804, 25.617], [8.982, 9.28, 18.716], [4.832, 3.308, 21.562], [6.298, 1.378, 17.422], [5.283, 7.048, 23.607], [10.586, 5.296, 25.557], [5.283, 3.548, 23.608], [2.563, 3.549, 23.795], [10.586, 8.793, 25.559], [10.078, 9.487, 16.162], [1.116, 8.727, 21.958], [4.544, 5.115, 18.171], [1.175, 5.25, 21.951], [7.569, 8.703, 20.094], [8.538, 6.821, 20.176], [7.812, 7.051, 23.807], [4.843, 7.04, 17.914], [5.693, 3.525, 18.058], [3.559, 7.231, 16.241], [6.34, 10.343, 19.82], [3.473, 7.124, 19.613], [6.985, 4.019, 16.464], [9.124, 5.207, 21.826], [9.025, 6.241, 11.529], [3.946, 5.435, 21.658], [1.95, 2.15, 18.238], [9.547, 4.502, 17.227], [2.271, 9.04, 14.639], [3.779, 1.531, 21.779], [10.709, 3.261, 17.84], [6.45, 6.663, 16.633], [3.708, 10.309, 19.747], [1.283, 8.84, 18.284], [4.666, 2.002, 19.206], [5.154, 0.305, 18.225], [0.962, 7.009, 16.525], [2.375, 5.646, 14.285], [9.445, 6.574, 13.417], [8.649, 3.628, 20.077], [7.895, 5.579, 16.628], [7.684, 5.087, 20.395], [0.407, 7.453, 14.062], [8.479, 5.742, 14.866], [4.237, 3.121, 16.532], [1.148, 10.571, 20.129], [3.098, 3.532, 20.401], [2.8, 2.084, 16.431], [2.067, 7.262, 15.202], [1.166, 3.186, 16.211], [10.16, 8.504, 17.542], [7.357, 5.238, 18.559], [5.386, 9.067, 17.737], [3.654, 0.485, 17.181]]}, "run_times": ["melt and quench of 2 cells with the learned potential PET-MAD, 64 runs (175 atoms): 2,221 to 6,387 s each on 4 vCPUs (AMD EPYC, Intel Xeon).", "r²SCAN relaxation, 128 runs (175 atoms): 112 to 1,471 s each on 16 vCPUs (AMD EPYC, Intel Xeon).", "HSE06 single point, 4 runs (175 atoms): 628 to 1,194 s each on 16 vCPUs (AMD EPYC, Intel Xeon)."]}